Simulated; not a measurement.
{"formula": "HfTi3C2As2", "space_group": "P3m1", "property": "Bader charges", "method": {"name": "r²SCAN, with Bader's analysis of the density", "program": "our DFT code", "known_error": "In our tests on over 100 crystals, our DFT code's and VASP's mean charges of an element differed by 0.01 e in the median, and by about 0.3 e at most, in perchlorates, where our DFT code's match a calculation with all the electrons."}, "notes": ["Sites are numbered by element in the order of the structure's list, and are given only where an element's atoms differ by 0.05 e or more.", "A Bader charge is not an oxidation state: in a salt it's usually smaller, and in an alloy it also counts how the atoms share the space.", "Our own script averages the atoms' charges, and gives any maximum of the density on a bond between two like atoms of a non-metal or metalloid to those atoms.", "Electrons between the atoms, as in an electride, count as an atom's unless the density has a maximum there.", "The values leave out spin–orbit coupling."], "structure": {"cell": {"a": 3.278, "c": 11.977}, "sites": [["Hf", "1a", 0, 0, 0], ["Ti", "1a", 0, 0, 0.3129], ["Ti", "1b", "1/3", "2/3", 0.5011], ["Ti", "1b", "1/3", "2/3", 0.8006], ["C", "1c", "2/3", "1/3", 0.4067], ["C", "1c", "2/3", "1/3", 0.8954], ["As", "1a", 0, 0, 0.6507], ["As", "1b", "1/3", "2/3", 0.1641]], "relaxed_in": "r²SCAN", "starting_structure": "a calculated one from the Open Quantum Materials Database"}, "values": {"mean_charges_e": {"Hf": 1.79, "Ti": 1.61, "C": -2.06, "As": -1.25}, "charges_of_unlike_sites_e": {"C1": -2.0, "C2": -2.11, "As1": -1.23, "As2": -1.28}, "mean_basin_volumes_Å3": {"Hf": 12.3, "Ti": 9.1, "C": 14.2, "As": 21.7}}, "ground_state": {"method": "r²SCAN", "program": "our DFT code", "energy_above_hull_meV_per_atom": 39, "magnetic_order": "none"}, "run_times": {"this_property": ["Our DFT code, r²SCAN single point with Bader charges (8 atoms, 972 k-points): 38 s on 4 vCPUs (AMD EPYC)."]}}